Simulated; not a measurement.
{"formula": "Ti6Be23", "space_group": "Fm-3m", "property": "Bader charges", "method": {"name": "r²SCAN, with Bader's analysis of the density", "program": "our DFT code", "known_error": "In our tests on over 100 crystals, our DFT code's and VASP's mean charges of an element differed by 0.01 e in the median, and by about 0.3 e at most, in perchlorates, where our DFT code's match a calculation with all the electrons."}, "notes": ["A Bader charge is not an oxidation state: in a salt it's usually smaller, and in an alloy it also counts how the atoms share the space.", "Our own script averages the atoms' charges, and gives any maximum of the density on a bond between two like atoms of a non-metal or metalloid to those atoms.", "Electrons between the atoms, as in an electride, count as an atom's unless the density has a maximum there."], "caution": "Some of these results are doubtful; see the notes after them.", "values": {"mean_charges_e": {"Ti": 1.04, "Be": null}, "mean_basin_volumes_Å3": {"Ti": 11.6, "Be": 5.8}, "electrons_outside_the_atoms_per_formula_unit": null}, "structure": {"cell": {"a": 10.421}, "sites": [["Ti", "24e", 0.3036, 0, 0], ["Be", "4a", 0, 0, 0], ["Be", "24d", 0, 0.25, 0.25], ["Be", "32f", 0.124, 0.124, 0.124], ["Be", "32f", 0.3251, 0.3251, 0.3251]], "relaxed_in": "r²SCAN", "starting_structure": "a calculated one from the Alexandria database"}, "ground_state": {"method": "r²SCAN", "program": "our DFT code", "energy_above_hull_meV_per_atom": 7, "magnetic_order": "ferromagnetic"}, "notes_on_the_results": {"notes": ["The density has maxima away from the nuclei, whose 21.53 electrons per formula unit belong to no atom.", "Some are so faint that a small change of the density could remove them. Be has +0.66 e with them and about −0.27 without, so its charge is not settled.", "The basins leave out 29% of the cell, where the density is under 0.001 electrons per bohr³ or belongs to no atom.", "The remaining notes are on the crystal's structure and ground state.", "DFT often gives a metal weak moments that the real one lacks, so this one's may not be real."]}, "run_times": {"this_property": ["Our DFT code, r²SCAN single point with Bader charges (29 atoms, 8×8×8 k-mesh, spin-polarised): 97 s on 16 vCPUs (Intel Xeon)."]}}